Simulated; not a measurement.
{"property": "core-level binding energies and their shifts (XPS)", "surface": "bare monoclinic HfO₂(001)", "species": "TiCl4 (titanium tetrachloride), adsorbed whole. Its Ti is bonded to 1 O of the surface; 1 of its Cl is bonded to 1 Hf of the surface; 1 of its Cl is bonded to 2 Hf of the surface.", "structure_from": "r²SCAN+rVV10 in our DFT code relaxed it, after a search with a learned potential. It's the lowest structure found in which the adsorbate stays whole, but the search also met a lower product of a reaction. In that functional it lies at -3.00 eV from the clean slab and the free adsorbate.", "series": ["Core levels after adsorption of the compounds MCl4 on bare monoclinic HfO₂(001), changing the central atom M", "Core levels after adsorption of TiCl4 on bare HfO₂, changing its form and face", "Core levels after adsorption of TiCl4 on monoclinic HfO₂(001), changing how the surface is ended"], "slab": "The slab was cut from the bulk crystal, with 4 trilayers, of which the lowest is held. Its back is bare and relaxed. Here its cell has 64 O, 32 Hf, Ti and 4 Cl in all, on 1.06 nm², which makes 0.95 of the added species per nm². The clean face is metastable, as a rearranged form of a slab of 96 atoms lies about 0.4 eV lower in r²SCAN+rVV10.", "definition": "A binding energy is the energy that takes one electron out of that atom's core shell, with the other electrons relaxed and the nuclei held, as in the main line of an X-ray photoelectron spectrum (XPS). It counts from the clean face's vacuum level, with the substrate's own lines held where they are on the clean face, as spectra are aligned in practice. A measured spectrum counts from the sample's Fermi level, and so lies several eV lower, so it's the distances between the lines here, the substrate's included, that compare with one. A shift is this line less the other, so that a positive one is a higher binding energy. Its initial-state part is the change in the depth of the shell's Kohn–Sham level without a hole, and its final-state part is the rest, which is negative where the hole is better screened. Satellites, multiplets and vibrations are left out.", "method": "Plane-wave PAW DFT in VASP 6.6.1, in r²SCAN, HSE06 and PBEsol, all on that one structure, with a cutoff of 450 eV, real-space projectors, Gaussian smearing of 0.05 eV, the Γ point, and the Coulomb kernel cut off across the vacuum. The PAW files are O, Hf_sv_GW, Ti_sv and Cl_GW. Each energy is the difference of two self-consistent total energies, with and without the hole (ΔSCF). The hole is spherical and has no spin, and the rest of the core is frozen. The runs have no spin. The electron leaves the slab. Our own classical correction turns the thin slab, with a hole in every cell, into a thick solid with one hole. It treats the hole as a charge in a layered dielectric (after Komsa and Pasquarello, Phys. Rev. Lett. 110, 095505, 2013), whose permittivity is the slab's own answer to a field in r²SCAN. With a hole the bands' fillings are held, with few or no empty bands, so VASP's warnings of too few bands and of their order are expected. The energy is minimised until a step gains under 3 meV, or for at most 16 steps (twice, if those still gain over 30), in PBEsol from the ground state's orbitals, and then in each other functional from the last one's. That aims at the state which grows out of the ground state, though where the hole pulls an empty level down, electrons can drift into it. Charges are Bader's, from critic2, and count the hole's own. They're only a rough guide to a shift, since a hole makes its atom's basin swell, and the border between two atoms of one element moves easily. So a species' gain of Bader electrons overstates what the hole draws from the slab, most of all where its atom is bonded to the surface. A bond here is a distance within about 0.4 Å of the sum of two covalent radii.", "scale": "The calculation gives only differences, so each functional is made to match one measured line of each element, which no shift depends on: Ti 2p3/2 at 453.8 eV from the Fermi level in titanium (as given by the X-Ray Data Booklet), with HSE06 made to match r²SCAN on TiCl4 gas instead; Cl 2p3/2 at 207.39 eV in HCl gas (as given by Beach, 1985); Hf 4f7/2 at 14.2 eV from the Fermi level in hafnium (as given by the X-Ray Data Booklet), with HSE06 made to match r²SCAN on HfCl4 gas instead; O 1s at 539.9 eV in H2O gas (as given by Ozaki et al., 2016). ", "known_errors": "Our lab check was on OH, water and small molecules on oxides, half of them on TiO₂. r²SCAN missed 14 measured shifts between two lines of one element in one sample by 0.30 eV on average, or 11% of their mean size (HSE06 by 0.31 eV and PBEsol by 0.29 eV), and by 1.1 at most, and had the right sign in 14 of the 14 of 0.2 eV or more. It missed 4 distances between lines of unlike elements by 0.34 eV on average, or 0.16% (HSE06 by 0.26 eV and PBEsol by 0.53 eV), and by 0.5 at most. That met our own marks. It had no case like this one, with such a species on this sort of substrate, so these values' errors may be larger. A transition metal's own line in a compound is less sure: r²SCAN missed 6 measured shifts of Ti, Cr, Fe and Co between gases by 0.45 eV on average, or 18% (HSE06 by 0.30 eV). The scale of Ti and Hf is set in a metallic crystal, and carries over to other materials less well. On such scales r²SCAN's binding energies of gases were off from measurements by -0.1 to +0.1 eV for Sn, -1.2 to -0.3 eV for Ti, -1.1 to -0.3 eV for Cr, +0.3 to +0.4 eV for Fe and +0.2 to +0.9 eV for Co (at most 0.3%), and no other element was tested. A distance between such a line and another element's has that error too, and shifts between like compounds should be surer. On the molecules by which we chose the PAW files, r²SCAN's shifts differed on average from those of all-electron PySCF, whose whole core relaxes, by 0.09 eV for Ti (3%; 3 molecules; 0.10 eV in the final-state part alone), 0.09 eV for Cl (3%; 7 molecules; 0.03 eV in the final-state part alone), 0.04 eV for Hf (2%; 3 molecules; 0.25 eV in the final-state part alone) and 0.03 eV for O (2%; 8 molecules; 0.05 eV in the final-state part alone). In tests on a few insulators and semiconductors, a line moved by 0.03 eV on average and 0.16 at most with the holes twice as far apart, at the same coverage (21 holes, in PBEsol); by 0.03 eV on average and 0.10 at most with a thicker slab (9 holes, in PBEsol); by 0.01 eV on average and 0.08 at most with a finer k-mesh (15 holes, in PBEsol); by 0.03 eV on average and 0.13 at most with a cutoff of 600 eV and exact projectors (9 holes, in r²SCAN). Between our thin slabs of one compound, the distance of the substrate's own lines from each other varies by up to about 0.4 eV (0.7 in SrTiO₃). No shift of a surface species from a free molecule was checked against measurements, and such a one also has the error of the face's vacuum level. The lines are for this coverage, and include the field of the species in the other cells. In three PBEsol tests outside metals, a quarter of the coverage moved a line by 0.14 to 0.37 eV, or 14 to 27% of the species' change to the vacuum level. A line also depends on its structure: bonds 0.02 Å shorter moved one molecule's Hf 4f by 0.22 eV.", "substrate": {"about": "Its own lines are of a hole on one atom near the clean slab's middle, which is only 5 Å under its outermost atoms, moved by their initial-state shifts to the mean of that element's atoms there.", "binding_energy_eV": {"Hf 4f7/2": {"r²SCAN": 22.11, "HSE06": 22.1, "PBEsol": 21.76}, "O 1s": {"r²SCAN": 536.05, "HSE06": 536.04, "PBEsol": 536.18}}, "standard_deviation_of_those_atoms'_levels_in_r²SCAN_eV": {"Hf": 0.02, "O": 0.19}, "electronic_permittivity_in_the_slab's_middle_in_r²SCAN": 4.2, "change_of_the_vacuum_level_from_the_clean_face's_in_r²SCAN_eV": 0.22}, "lines": [{"line": "Ti 2p3/2", "atom": "Ti1", "which_is": "Ti in TiCl4, bonded to 4 Cl, and to O of the surface", "atoms_like_it_with_itself": 1, "bond_lengths_ang": {"Cl": [2.2, 2.22, 2.38, 2.51], "surface O": [1.75]}, "height_over_the_clean_face's_outermost_heavy_atom_ang": 1.5, "doubt": "Its energy was slow to settle, probably as electrons drifted into a level that the hole pulls down. So every functional's value may include some or all of that transfer, and a measured line may be split, or lie higher. ", "binding_energy_eV": {"r²SCAN": 463.48, "HSE06": 463.65, "PBEsol": 463.06}, "shifts": [{"from": "free TiCl4's Ti bonded to 4 Cl", "eV": {"r²SCAN": -1.48, "HSE06": -1.3, "PBEsol": -1.49}, "initial-state_part_in_r²SCAN_eV": -0.05, "final-state_part_in_r²SCAN_eV": -1.43}], "in_r²SCAN": {"bader_charge_without_and_with_the_hole_e": [2.06, 1.79], "species'_gain_of_bader_electrons_with_the_hole": 0.55, "correction_for_the_hole's_images_already_included_eV": 3.18}}, {"line": "Cl 2p3/2", "atom": "Cl2", "which_is": "Cl in TiCl4, bonded to Ti, and to 2 Hf of the surface", "atoms_like_it_with_itself": 1, "bond_lengths_ang": {"Ti": [2.51], "surface Hf": [2.71, 2.78]}, "height_over_the_clean_face's_outermost_heavy_atom_ang": 1.1, "binding_energy_eV": {"r²SCAN": 204.92, "HSE06": 204.98, "PBEsol": 204.91}, "shifts": [{"from": "free TiCl4's Cl bonded to Ti", "eV": {"r²SCAN": -1.11, "HSE06": -1.09, "PBEsol": -1.12}, "initial-state_part_in_r²SCAN_eV": 0.04, "final-state_part_in_r²SCAN_eV": -1.15}], "in_r²SCAN": {"bader_charge_without_and_with_the_hole_e": [-0.66, 0.01], "species'_gain_of_bader_electrons_with_the_hole": 0.21, "correction_for_the_hole's_images_already_included_eV": 3.18}}, {"line": "Cl 2p3/2", "atom": "Cl3", "which_is": "Cl in TiCl4, bonded to Ti, and to Hf of the surface", "atoms_like_it_with_itself": 1, "bond_lengths_ang": {"Ti": [2.38], "surface Hf": [2.64]}, "height_over_the_clean_face's_outermost_heavy_atom_ang": 1.4, "binding_energy_eV": {"r²SCAN": 204.91, "HSE06": 204.98, "PBEsol": 204.9}, "shifts": [{"from": "free TiCl4's Cl bonded to Ti", "eV": {"r²SCAN": -1.12, "HSE06": -1.09, "PBEsol": -1.13}, "initial-state_part_in_r²SCAN_eV": 0.05, "final-state_part_in_r²SCAN_eV": -1.17}], "in_r²SCAN": {"bader_charge_without_and_with_the_hole_e": [-0.62, 0.03], "species'_gain_of_bader_electrons_with_the_hole": 0.21, "correction_for_the_hole's_images_already_included_eV": 3.22}}, {"line": "Cl 2p3/2", "atom": "Cl4", "which_is": "Cl in TiCl4, bonded to Ti", "atoms_like_it_with_itself": 2, "bond_lengths_ang": {"Ti": [2.2]}, "height_over_the_clean_face's_outermost_heavy_atom_ang": 2.7, "binding_energy_eV": {"r²SCAN": 204.45, "HSE06": 204.52, "PBEsol": 204.43}, "shifts": [{"from": "free TiCl4's Cl bonded to Ti", "eV": {"r²SCAN": -1.57, "HSE06": -1.54, "PBEsol": -1.6}, "initial-state_part_in_r²SCAN_eV": -0.41, "final-state_part_in_r²SCAN_eV": -1.16}], "in_r²SCAN": {"bader_charge_without_and_with_the_hole_e": [-0.53, 0.11], "species'_gain_of_bader_electrons_with_the_hole": 0.24, "range_of_the_like_atoms'_initial-state_shifts_from_this_one_eV": [0.0, 0.27], "correction_for_the_hole's_images_already_included_eV": 3.41}}, {"line": "Hf 4f7/2", "atom": "Hf5", "which_is": "surface Hf bonded to 6 O, and to Cl of the species", "atoms_like_it_with_itself": 1, "bond_lengths_ang": {"O": [2.0, 2.01, 2.1, 2.15, 2.29, 2.41], "species Cl": [2.78]}, "height_over_the_clean_face's_outermost_heavy_atom_ang": -1.1, "binding_energy_eV": {"r²SCAN": 22.55, "HSE06": 22.56, "PBEsol": 22.16}, "shifts": [{"from": "the substrate's own line", "eV": {"r²SCAN": 0.44, "HSE06": 0.46, "PBEsol": 0.4}, "initial-state_part_in_r²SCAN_eV": 0.4, "final-state_part_in_r²SCAN_eV": 0.04}], "in_r²SCAN": {"bader_charge_without_and_with_the_hole_e": [2.62, 2.74], "correction_for_the_hole's_images_already_included_eV": 2.97}}, {"line": "O 1s", "atom": "O6", "which_is": "surface O bonded to 2 Hf, and to Ti of the species", "atoms_like_it_with_itself": 1, "bond_lengths_ang": {"Hf": [2.28, 2.41], "species Ti": [1.75]}, "height_over_the_clean_face's_outermost_heavy_atom_ang": -0.3, "binding_energy_eV": {"r²SCAN": 536.65, "HSE06": 536.68, "PBEsol": 536.7}, "shifts": [{"from": "the substrate's own line", "eV": {"r²SCAN": 0.61, "HSE06": 0.63, "PBEsol": 0.52}, "initial-state_part_in_r²SCAN_eV": 0.83, "final-state_part_in_r²SCAN_eV": -0.22}], "in_r²SCAN": {"bader_charge_without_and_with_the_hole_e": [-1.15, -0.74], "correction_for_the_hole's_images_already_included_eV": 3.16}}, {"line": "Hf 4f7/2", "atom": "Hf7", "which_is": "surface Hf bonded to 5 O, and to Cl of the species", "atoms_like_it_with_itself": 2, "bond_lengths_ang": {"O": [1.99, 2.01, 2.08, 2.09, 2.26], "species Cl": [2.71]}, "height_over_the_clean_face's_outermost_heavy_atom_ang": -0.8, "binding_energy_eV": {"r²SCAN": 22.07, "HSE06": 22.07, "PBEsol": 21.72}, "shifts": [{"from": "the substrate's own line", "eV": {"r²SCAN": -0.05, "HSE06": -0.03, "PBEsol": -0.04}, "initial-state_part_in_r²SCAN_eV": -0.14, "final-state_part_in_r²SCAN_eV": 0.09}], "in_r²SCAN": {"bader_charge_without_and_with_the_hole_e": [2.6, 2.72], "range_of_the_like_atoms'_initial-state_shifts_from_this_one_eV": [0.0, 0.16], "correction_for_the_hole's_images_already_included_eV": 2.96}}], "agreement_of_the_functionals": {"shifts_whose_sign_they_agree_on": 6, "shifts_whose_sign_they_disagree_on": 0, "other_shifts_within_0.1_eV_of_zero_in_one_or_more": 1, "their_mean_span": "0.07 eV, or 8% of the shifts' mean size"}, "clean_face's_top_atoms'_binding_energies_in_r²SCAN_eV": ["O bonded to 2 Hf, 0.3 Å deep: 535.15", "Hf bonded to 5 O, 0.9 Å deep: 22.14", "Hf bonded to 6 O, 1.1 Å deep: 21.97", "O bonded to 3 Hf, 1.7 Å deep: 536.33", "O bonded to 4 Hf, 2.0 Å deep: 536.36", "O bonded to 4 Hf, 2.6 Å deep: 536.13"], "structure": {"about": "In Å, with z along the outward normal. The atoms with lines are numbered, and the rest of the species and the slab's nearest atoms follow.", "cell_ang": [[10.179, 0.0, 0.0], [0.0, 10.368, 0.0], [0.0, 0.0, 23.0]], "atoms": ["Ti1 0.00 0.00 0.00", "Cl2 2.48 -0.20 -0.37", "Cl3 -2.37 0.24 -0.09", "Cl4 0.26 1.79 1.26", "Hf5 1.45 -1.49 -2.60", "O6 0.00 0.23 -1.73", "Hf7 3.50 1.40 -2.30", "Cl -0.05 -2.18 0.46", "O 4.74 2.74 -3.10", "O 2.36 -2.92 -1.53", "O -0.27 -2.44 -3.04", "O 2.30 2.80 -1.48", "O 5.16 0.23 -1.83", "O 2.81 -0.17 -3.49", "O 2.39 -2.73 -4.09", "O 2.41 2.35 -4.04", "Hf -1.77 1.54 -2.32", "O 0.46 -0.45 -4.38", "O -0.36 2.70 -3.06", "O -2.34 -0.09 -3.47", "O -2.84 2.90 -1.44", "O -2.87 -2.61 -1.47", "Hf -3.89 -1.21 -2.56", "Hf 3.71 -3.94 -2.45", "Hf 3.86 3.53 -4.92", "Hf 3.93 -1.62 -4.96", "Hf -1.15 -1.60 -4.89", "O 5.54 -0.45 -4.49", "O 4.81 -2.46 -3.14", "Hf 1.10 3.99 -2.55", "Hf 1.61 0.91 -5.27", "Hf -1.55 -3.77 -2.34"]}, "run_times": ["the ground state of a slab in VASP, in PBEsol and then r²SCAN and then HSE06, with its answer to a field (101 atoms): 2,176 s on 16 vCPUs (Intel Xeon).", "a core hole of a slab in VASP, in PBEsol and then r²SCAN and then HSE06, 7 runs (101 atoms): 1,228 to 2,063 s each on 16 vCPUs (AMD EPYC, Intel Xeon)."]}